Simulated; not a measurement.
{"title": "A matched pair for the selective deposition of HfO₂: Hf(NMe₂)₄, with EtOH as the inhibitor, on Mo(110) and on HfO₂", "precursor": "Hf(NMe₂)₄ [tetrakis(dimethylamido)hafnium]", "inhibitor": "EtOH [ethanol]", "co-reactant": "H₂O [water]", "series": ["Selective deposition: Hf(NMe₂)₄ [tetrakis(dimethylamido)hafnium], after EtOH [ethanol], on two surfaces. The first is each member in turn, and the second is amorphous HfO₂ with 6.7 OH per nm²", "Selective deposition: Hf(NMe₂)₄ [tetrakis(dimethylamido)hafnium], after each inhibitor, on two surfaces. The first is bare Mo(110), and the second is amorphous HfO₂ with 6.7 OH per nm²"], "method": "Plane-wave PAW DFT, on periodic slabs. Learned potentials quenched any glass and proposed the poses and paths, and r²SCAN+rVV10 refined the lowest, so it gives the structures, bond lengths and charges. The other functionals' energies are single points on those structures, with hybrids only where the slab has a gap. A lower pose or path may exist, and only a few sorts of first reaction were searched. On a layer those were up to three sorts at what is left of the surface, and one attack on the inhibitor.", "known_errors": "Such calculations failed our test of whether they predict a measured selectivity. A kinetic rule, which we fixed beforehand, turned their energies into a call of growth on one surface, on the other, or with no selectivity. It was right for 22 of 50 published cases (44%), where always saying “no selectivity” is right for 25. Of the 25 selective cases it got 6 and had 3 backwards, and it called 9 of the other 25 selective. Where all the functionals agreed it was right for 19 of 38. On 24 further cases it got 11, as does that same guess. This tests the slabs, the energies and that rule together, and says nothing of any one energy's accuracy. The simpler comparisons of rates that are given here weren't tested themselves, and neither they nor the methods' agreement should be read as a forecast of whether or where a film grows. Each surface is one small, ideal patch, which is taken to stay as it is. A rate is that of the most reactive site that was found, however scarce, so a face with few such sites can seem as reactive as one with many. Steps, grain boundaries, dirt, later reactions, the precursor's decomposition in the gas and the growth of nuclei are left out, so a ratio of first steps' rates isn't a film's selectivity. This method's transition states missed our check against measurements: r²SCAN+rVV10 put 18 of 19, mostly of small molecules on silicon and metals, lower against the gas than experiments do, and was off by 0.38 eV on average (76% of their mean size, or 3.7 decades in a rate at 250 °C), and rev-vdW-DF2 by 0.30 eV (59%). A second check judged r²SCAN+rVV10's mean errors by pass marks that we fixed beforehand. Its measurements are mostly of small molecules, and its desorptions mostly of weakly bound ones, near 200 K. The 55 free-energy barriers to desorption from metals were 22% off, mostly too high, which passes, but is no better than guessing one value for all (rev-vdW-DF2 was 30% off, mostly too low, and misses). Without Au and Ag r²SCAN+rVV10's error is 32%, which would miss. The 31 on bare oxides and graphite were 18% off, which passes (rev-vdW-DF2 was 29% off, and misses). The 20 prefactors of desorption were 1.5 decades off, mostly too high, which only just passes, but is no better than guessing one value for all. The 16 free-energy barriers to a first reaction on metals were 26% off, mostly too low, which misses (rev-vdW-DF2 was 26% off, mostly too low, and misses). The 14 free-energy barriers to a layer's decomposition on metals were 51% off, mostly too high, which misses, and is no better than guessing one value for all (rev-vdW-DF2 was 50% off, and misses). The worst was four times too high, in a perfect layer that left its fragments no free site, and 3 more layers gave no value. The 10 chances that a precursor reacts at a collision were 4.2 decades off, too high in 8, which misses, and is no better than guessing one value for all (rev-vdW-DF2 was 4.0 decades off, too high in 8, and misses). About half of those references are our estimates from the dose that saturates a face, whereas the calculation is for its best site. The 12 chances that H₂ or CH₄ reacts at a collision with a metal were 1.6 decades off, too high in 12, which passes (rev-vdW-DF2 was 1.0 decades off, too high in 10, and passes). The 43 full layers' densities were 27% off, which misses. On metals the outcome was right for 42 of 43 molecules that react on heating, and 18 of 27 that leave whole, which misses. Another 5 of its slowest cases hadn't ended. No rate was checked for a precursor of Mo, Ru or Hf, on a native oxide, or for any precursor on a layer.", "definitions": "Energies are electronic ones, in eV, with no zero-point term. A binding energy, a top and a reaction energy count from the surface and the molecule apart, and are negative where they lie lower. A reaction's top is its highest saddle, or what stands in for one, and its products may lie higher still. Its barrier is that top above the whole molecule's bound state, as it's given. No barrier was searched between that state and the gas or a path's start, so the desorption barrier is taken as the binding's size. A reaction's values are those of the site where its path was followed, and its product may lie lower at another. A table of the fastest reaction's rates takes each method's own fastest at each temperature. But on a layer each reaction's way in from the gas was followed too, and gives the top where it's the harder step. A layer's loss counts from the intact layer, with any co-reactant apart. It's that of one of the better-held molecules, so a weaker one may go sooner, and the last ones later. A method that has no value for it is given r²SCAN+rVV10's in the fates. Those and the uptakes are a freshly dosed layer's, before any co-reactant. A star marks what is bound to the surface, and ·H a molecule or ligand that has taken up a hydrogen.", "rates": {"about": "Rates are by transition-state theory, from each named method's energies on r²SCAN+rVV10's structures, with a value for each temperature. The spread is the range of the methods' logarithms. rev-vdW-DF2 and optB88-vdW are close kin, so their agreement shows little. Gases are ideal, with their translation, rigid rotation, symmetry number and spin. Calculated vibrations are r²SCAN+rVV10's harmonic ones, of the whole molecule and of the surface's light atoms that it engages. A small imaginary one counts as real, and any under 50 cm⁻¹ is raised to that. Estimated vibrations come from a rule of ours, which turns a gas's rigid motions into soft vibrations and is fitted to calculated ones, so their prefactors are only typical ones. On 919 calculated states, most of them outside that fit, it misses the free energy's thermal part by 12% on average (about 13-fold in a rate at 280 °C), and by far more with bulky ligands, so it's shifted to match a like calculated state where there is one. For a bulky precursor that is bonded or reacting on an insulator's layer, that shift instead comes from fits of ours to how tightly its structure is held, made on about 4,000 calculated states. With each face left out in turn, they miss those states' thermal part by 5% on average (about threefold in a rate at 250 °C). They're less sure in the most crowded states, and at a top that is no saddle. On a conductor's layer the same fits are used, and are less sure, since they were made on insulators. They're corrected there by half of their mean miss on the clean face, for that precursor or else for others. Every site is taken to cover 0.2 nm², to match the calculated one, to ignore its neighbours and to trap each molecule that strikes it while it's empty. Desorption follows from that by detailed balance. “At once” marks a constant over kT/h, about 10¹³ s⁻¹, where this theory fails and no spread is given. A reaction's rate is how fast an unreacted site is converted for good, if that were its only reaction. A product can fall back until its by-product leaves, or until a further step uses it up, which is assumed to take a second. Only the time that a site spends unreacted is counted, so a rate can exceed that step's. A layer's group that leaves as a molecule counts as lost only once it's in the gas. An H atom that splits off an arriving molecule on a metal is assumed not to return. The rate includes the wait for a molecule, so it can't exceed the collisions, and methods that all reach that limit may still differ on the barrier. Tunnelling, other conformers and a weakly bound molecule's free gliding are left out, so the spread isn't the whole error. These are single steps on an ideal face, and not rates of growth.", "celsius": [150, 250, 350], "pressures_Pa": {"precursor": 10, "inhibitor": 100, "co-reactant": 100}}, "surfaces": {"Mo(110)": {"is": "bare Mo(110)", "work_function_eV": {"r²SCAN+rVV10": 4.74}}, "HfO₂": {"is": "amorphous HfO₂ with 6.7 OH per nm²", "note": "This is one patch of 1.2 nm² of one glass, whose sites differ from each other and from other patches'.", "slab's_band_edges_from_the_vacuum_eV": {"r²SCAN+rVV10": {"highest_filled": -5.69, "lowest_empty": -1.4}, "HSE06-D3(BJ)": {"highest_filled": -6.39, "lowest_empty": -1.07}}}}, "precursor_on_the_clean_surfaces": {"Mo(110)": {"cell": "1.12 nm², 64 atoms before the gas, 3×3 k-points and 510 eV", "whole_molecule": {"held_by": "3 bonds between its Hf and the face's Mo and 3 bonds between its N and the face's Mo", "shortest_distances_Å": {"its Hf to the face's Mo": 2.95, "its N to the face's Mo": 2.3}, "its_most_stretched_bond": "Hf–N, by 7%", "bader_charge_of_the_bound_molecule_e": -0.42, "binding_energy_eV": {"r²SCAN+rVV10": -3.72, "rev-vdW-DF2": -3.24, "optB88-vdW": -3.25, "spread": "0.48 eV (13%)"}, "vibrations": "calculated", "desorption": {"log10_rate_constant_per_second": {"r²SCAN+rVV10": [-20.9, -12.5, -6.8], "rev-vdW-DF2": [-15.3, -7.9, -3.0], "optB88-vdW": [-15.4, -8.0, -3.0], "spread": [5.6, 4.6, 3.8]}}}, "fastest_reaction_by_r²SCAN+rVV10_at_250_C": {"equation": "Hf(NMe₂)₄ → C₈H₂₃HfN₄* + H*, by C–H scission", "sort": "scission of one of its C–H bonds", "lengths_at_its_top_Å": {"C–H, parting": 1.51}, "bader_charge_of_the_gas's_atoms_at_its_end_e": -1.26, "reaction_energy_eV": {"r²SCAN+rVV10": -4.46, "rev-vdW-DF2": -3.91, "optB88-vdW": -3.82, "spread": "0.64 eV (14%)"}, "vibrations": "calculated"}, "other_reactions": [{"equation": "Hf(NMe₂)₄ → Hf(NMe₂)₃* + NMe₂*", "doubts": ["Some of these results are doubtful; see the notes after them."], "r²SCAN+rVV10": {"reaction_energy_eV": -3.84}, "notes_on_the_results": {"doubts": ["At 250 °C its product mostly falls back.", "One of its bonds parts where no saddle was located, so its saddle is that of another stage."]}}]}, "HfO₂": {"cell": "1.19 nm², 105 atoms before the gas, 1×1 k-points and 540 eV", "doubts": ["Some of these results are doubtful; see the notes after them."], "whole_molecule": {"held_by": "1 bond between its Hf and the face's O, 1 bond between its N and the face's Hf and 1 hydrogen bond between its N and the face's H", "shortest_distances_Å": {"its Hf to the face's O": 2.13, "its N to the face's Hf": 2.33, "its N to the face's H": 1.88}, "its_most_stretched_bond": "Hf–N, by 11%", "bader_charge_of_the_bound_molecule_e": 0.07, "binding_energy_eV": {"r²SCAN+rVV10": -2.19, "rev-vdW-DF2": -1.83, "optB88-vdW": -2.14, "HSE06-D3(BJ)": -2.18, "ωB97M-V": -2.24, "spread": "0.41 eV (19%)"}, "vibrations": "calculated", "desorption": {"log10_rate_constant_per_second": {"r²SCAN+rVV10": [-2.5, 2.2, 5.5], "rev-vdW-DF2": [1.7, 5.7, 8.3], "optB88-vdW": [-1.9, 2.7, 5.9], "HSE06-D3(BJ)": [-2.4, 2.3, 5.5], "ωB97M-V": [-3.2, 1.7, 5.0], "spread": [4.9, 4.0, 3.3]}}}, "fastest_reaction_by_r²SCAN+rVV10_at_250_C": {"equation": "O–H* + Hf(NMe₂)₄ → O–Hf(NMe₂)₃* + HNMe₂", "doubts": ["Some of these results are doubtful; see the notes after them."], "sort": "exchange of its NMe₂ with the face's O–H", "lengths_at_its_top_Å": {"O–H, parting": 1.1, "H–N, forming": 1.5, "Hf–O, forming": 2.56}, "desorption_barrier_of_the_by_product_eV": {"r²SCAN+rVV10": 1.08, "rev-vdW-DF2": 0.94, "optB88-vdW": 1.08, "HSE06-D3(BJ)": 0.92, "ωB97M-V": 1.17, "spread": "0.25 eV (23%)"}, "vibrations": "calculated and estimated", "notes_on_the_results": {"doubts": ["Another proposed path, which might be lower, came to nothing in DFT."]}}, "other_reactions": [{"equation": "Hf(NMe₂)₄ → HfC₈H₂₄N₄(H)*, with what it took from the face in brackets", "no_result": "DFT followed it, but its top, its product or its rate was unsound, so its values are left out. As calculated it wasn't clearly faster than those that are given, though it might be."}, {"equation": "Hf(NMe₂)₄ → Hf(NMe₂)₃* + NMe₂*", "no_result": "DFT followed it, but its top, its product or its rate was unsound, so its values are left out. As calculated it wasn't clearly faster than those that are given, though it might be."}], "notes_on_the_results": {"doubts": ["The face has rearranged under the bound molecule, in that 1 of its Hf–O bonds parted. The binding includes that, and no barrier to it was searched for."]}}}, "inhibitor_on_the_clean_surfaces": {"Mo(110)": {"cell": "1.12 nm², 64 atoms before the gas, 3×3 k-points and 540 eV", "whole_molecule": {"held_by": "2 bonds between its O and the face's Mo", "shortest_distances_Å": {"its O to the face's Mo": 2.36}, "its_most_stretched_bond": "C–O, by 3%", "bader_charge_of_the_bound_molecule_e": -0.04, "binding_energy_eV": {"r²SCAN+rVV10": -1.08, "rev-vdW-DF2": -0.92, "optB88-vdW": -0.96, "spread": "0.16 eV (15%)"}, "vibrations": "calculated", "desorption": {"log10_prefactor_per_second_at_250_C": 16.7, "log10_rate_constant_per_second": {"r²SCAN+rVV10": [4.9, 7.1, 8.7], "rev-vdW-DF2": [6.8, 8.7, 10.0], "optB88-vdW": [6.4, 8.4, 9.7], "spread": [1.9, 1.6, 1.3]}}}, "fastest_reaction_by_r²SCAN+rVV10_at_250_C": {"equation": "EtOH → OEt* + H*, by O–H scission", "sort": "scission of its O–H bond", "lengths_at_its_top_Å": {"O–H, parting": 1.18}, "bader_charge_of_the_gas's_atoms_at_its_end_e": -1.13, "reaction_energy_eV": {"r²SCAN+rVV10": -2.75, "rev-vdW-DF2": -2.48, "optB88-vdW": -2.53, "spread": "0.27 eV (10%)"}, "vibrations": "calculated", "log10_prefactor_per_second_at_250_C": 13.0}, "other_reactions": [{"equation": "EtOH → C₂H₅O* + H*, by C–H scission", "r²SCAN+rVV10": {"reaction_energy_eV": -1.66}}]}, "HfO₂": {"cell": "1.19 nm², 105 atoms before the gas, 1×1 k-points and 540 eV", "whole_molecule": {"held_by": "1 bond between its O and the face's Hf and 1 hydrogen bond between its H and the face's O", "shortest_distances_Å": {"its O to the face's Hf": 2.28, "its H to the face's O": 1.73}, "its_most_stretched_bond": "O–H, by 4%", "bader_charge_of_the_bound_molecule_e": 0.01, "binding_energy_eV": {"r²SCAN+rVV10": -1.2, "rev-vdW-DF2": -1.04, "optB88-vdW": -1.2, "HSE06-D3(BJ)": -1.16, "ωB97M-V": -1.21, "spread": "0.17 eV (14%)"}, "vibrations": "calculated", "desorption": {"log10_prefactor_per_second_at_250_C": 17.5, "log10_rate_constant_per_second": {"r²SCAN+rVV10": [4.4, 7.0, 8.6], "rev-vdW-DF2": [6.4, 8.5, 10.0], "optB88-vdW": [4.5, 7.0, 8.7], "HSE06-D3(BJ)": [4.9, 7.3, 9.0], "ωB97M-V": [4.4, 6.9, 8.6], "spread": [2.0, 1.6, 1.4]}}}, "fastest_reaction_by_r²SCAN+rVV10_at_250_C": {"equation": "OH* + EtOH → OEt* + H₂O", "sort": "condensation of its O–H with the face's O–H group", "lengths_at_its_top_Å": {"O–H, parting": 1.18, "H–O, forming": 1.24, "Hf–O, forming": 2.22}, "reaction_energy_with_the_by_product_in_the_gas_eV": {"r²SCAN+rVV10": -0.07, "rev-vdW-DF2": -0.04, "optB88-vdW": -0.09, "HSE06-D3(BJ)": -0.12, "ωB97M-V": -0.05, "spread": "0.08 eV"}, "desorption_barrier_of_the_by_product_eV": {"r²SCAN+rVV10": 0.97, "rev-vdW-DF2": 0.82, "optB88-vdW": 0.91, "HSE06-D3(BJ)": 0.85, "ωB97M-V": 0.98, "spread": "0.16 eV (16%)"}, "vibrations": "calculated", "log10_prefactor_per_second_at_250_C": 13.0}, "other_reactions": [{"equation": "EtOH → OEt* + H*, by O–H scission", "r²SCAN+rVV10": {"reaction_energy_eV": -1.04}, "notes_on_the_results": {"doubts": ["At 250 °C its product mostly falls back."]}}]}}, "inhibitor_layers": {"Mo(110)": {"form": "a layer of C₂H₅O from EtOH, held by O–Mo bonds (EtOH → C₂H₅O* + ½ H₂)", "molecules_in_the_cell": 9, "molecules_per_nm2": 5.9, "height_Å": 4.6, "bonds_to_the_face": {"O–Mo": {"for_each_molecule": 2.9, "mean_Å": 2.21}}, "share_of_the_face_hidden_from_above": 0.95, "widest_opening_from_above_Å": 1.1, "widest_opening_with_one_missing_Å": 2.2, "energy_of_adding_the_first_eV": {"r²SCAN+rVV10": -2.02, "rev-vdW-DF2": -1.87, "optB88-vdW": -1.95, "spread": "0.15 eV (7%)"}, "loss_by_heat": {"equation": "C₂H₅O* → C₂H₅* + O*", "doubts": ["Some of these results are doubtful; see the notes after them."], "reaction_energy_eV": {"r²SCAN+rVV10": -0.83, "rev-vdW-DF2": -0.69, "optB88-vdW": -0.66, "spread": "0.17 eV (20%)"}, "vibrations": "calculated and estimated", "log10_rate_of_crossing_its_top_per_molecule_per_second": {"r²SCAN+rVV10": [2.5, 4.6, 6.1], "rev-vdW-DF2": [3.3, 5.2, 6.6], "optB88-vdW": [3.4, 6.6]}, "notes_on_the_results": {"doubts": ["In C₂H₅O* → C₂H₅* + O* nothing was followed to the gas. Its products were reached by no joined path, and may still lie far above their lowest places. So the molecule may decompose nearly as fast as it crosses that top.", "Its reaction energy is that of a lower form of the product, to which no way was calculated.", "The layer is crowded, in that its weakest molecule gains 1.0 eV less than a lone one in r²SCAN+rVV10. Any one molecule's loss can relieve that, so a fast loss may only thin the layer."]}}, "loss_by_H₂O": {"equation": "C₂H₅O* + H₂O → EtOH + OH*", "doubts": ["Some of these results are doubtful; see the notes after them."], "reaction_energy_with_the_by_product_in_the_gas_eV": {"rev-vdW-DF2": 0.22}, "vibrations": "calculated", "log10_rate_per_molecule_per_second": {"rev-vdW-DF2": [4.5], "optB88-vdW": [3.0, 3.7, 4.1]}, "notes_on_the_results": {"doubts": ["This is of H₂O's binding. The face has rearranged under the bound molecule, in that 1 of its Mo–O bonds parted. The binding includes that, and no barrier to it was searched for.", "The layer is crowded, in that its weakest molecule gains 1.0 eV less than a lone one in r²SCAN+rVV10. Any one molecule's loss can relieve that, so a fast loss may only thin the layer."]}}}, "HfO₂": {"form": "a layer of C₂H₅O from EtOH, held by O–Hf bonds, in place of some of the face's OH (EtOH + OH* → C₂H₅O* + H₂O)", "molecules_in_the_cell": 7, "molecules_per_nm2": 5.9, "height_Å": 2.4, "bonds_to_the_face": {"O–Hf": {"for_each_molecule": 1.7, "mean_Å": 2.14}}, "share_of_the_face_hidden_from_above": 0.85, "widest_opening_from_above_Å": 3.0, "widest_opening_with_one_missing_Å": 3.3, "face's_protons_left_in_the_cell": {"O–H": 1}, "energy_of_adding_the_first_eV": {"r²SCAN+rVV10": -0.16, "rev-vdW-DF2": -0.15, "optB88-vdW": -0.19, "HSE06-D3(BJ)": -0.18, "ωB97M-V": -0.16, "spread": "0.04 eV (25%)"}, "loss_by_heat": {"equation": "C₂H₅O* + H* → EtOH", "reaction_energy_with_the_by_product_in_the_gas_eV": {"r²SCAN+rVV10": 1.13, "rev-vdW-DF2": 0.88, "optB88-vdW": 1.02, "HSE06-D3(BJ)": 1.08, "ωB97M-V": 1.12, "spread": "0.25 eV (22%)"}, "vibrations": "calculated", "log10_rate_per_molecule_per_second": {"r²SCAN+rVV10": [5.6, 8.0, 9.4], "rev-vdW-DF2": [8.4, 9.7, 10.4], "optB88-vdW": [6.9, 8.9, 10.0], "HSE06-D3(BJ)": [6.2, 8.4], "ωB97M-V": [5.7, 7.9]}, "notes_on_the_results": {"doubts": ["The step C₂H₅O* + H* → EtOH uses up a cell's 1 remaining acidic H, so by itself it can take at most 1 of its 7 molecules, and only thins the layer."]}}, "loss_by_H₂O": {"equation": "C₂H₅O* + H₂O → EtOH + OH*", "reaction_energy_with_the_by_product_in_the_gas_eV": {"r²SCAN+rVV10": 0.16, "rev-vdW-DF2": 0.16, "optB88-vdW": 0.26, "HSE06-D3(BJ)": 0.21, "ωB97M-V": 0.21, "spread": "0.10 eV (62%)"}, "vibrations": "calculated", "log10_rate_per_molecule_per_second": {"r²SCAN+rVV10": [3.8, 5.2, 5.0], "rev-vdW-DF2": [4.8, 4.5, 4.1], "optB88-vdW": [3.3, 4.5, 4.5], "HSE06-D3(BJ)": [4.3, 4.2, 3.9], "ωB97M-V": [3.2, 4.5]}}}}, "precursor_on_a_full_layer": {"Mo(110)": {"note": "These take the layer as given, though r²SCAN+rVV10 doesn't show it to stay at 150 or 250 or 350 °C.", "cell": "1.54 nm², with 160 atoms in the slab and its layer, 2×2 k-points and a cutoff of 540 eV", "whole_molecule": {"held_by": "no bond or hydrogen bond, going by distances", "shortest_distances_Å": {"its Hf to an inhibitor's H": 3.3}, "height_of_its_Hf_above_the_undisturbed_layer's_highest_heavy_atom_Å": 3.4, "bader_charge_of_the_bound_molecule_e": 0.01, "binding_energy_eV": {"r²SCAN+rVV10": -0.63, "rev-vdW-DF2": -0.56, "optB88-vdW": -0.87, "spread": "0.31 eV (49%)"}, "vibrations": "estimated", "desorption": {"log10_rate_constant_per_second": {"r²SCAN+rVV10": [12.9, "at once", "at once"], "rev-vdW-DF2": ["at once", "at once", "at once"], "optB88-vdW": [10.1, 11.8, 13.0]}}}, "fastest_reaction_by_r²SCAN+rVV10_at_250_C": {"equation": "Hf(NMe₂)₄ → C₈H₂₃HfN₄* + H*, by C–H scission", "doubts": ["Some of these results are doubtful; see the notes after them."], "sort": "scission of one of its C–H bonds", "lengths_at_its_top_Å": {"C–H, parting": 1.64}, "reaction_energy_eV": {"r²SCAN+rVV10": 0.01, "rev-vdW-DF2": 0.47, "optB88-vdW": 0.24, "spread": "0.46 eV"}, "vibrations": "estimated", "log10_prefactor_per_second_at_250_C": 10.7, "notes_on_the_results": {"doubts": ["By r²SCAN+rVV10 at 250 °C its H could return within a second, so its rate holds only if that H is carried off.", "Its saddle wasn't followed down to the reactants and the products."]}}, "other_reactions": [{"equation": "Hf(NMe₂)₄ → Hf(NMe₂)₃* + NMe₂*", "doubts": ["Some of these results are doubtful; see the notes after them."], "r²SCAN+rVV10": {"reaction_energy_eV": 1.51}, "notes_on_the_results": {"doubts": ["At 250 °C its product mostly falls back.", "Its product has a HfC₆H₁₈N₃ with no bond to the face or the layer. Whether that would stay wasn't calculated."]}}, {"equation": "[C₂H₅O]* + Hf(NMe₂)₄ → NMe₂* + [C₂H₅O]Hf(NMe₂)₃, where the inhibitor's group is in square brackets", "doubts": ["Some of these results are doubtful; see the notes after them."], "r²SCAN+rVV10": {"reaction_energy_with_the_by_product_in_the_gas_eV": 0.08}, "notes_on_the_results": {"doubts": ["Its saddle wasn't followed down to the reactants and the products.", "The surface without what leaves was built afresh from the undisturbed layer, which gave a lower form than the search's own. No path to that form was searched."]}}]}}, "precursor_on_a_layer_with_one_molecule_missing": {"Mo(110)": {"note": "These take the layer as given, though r²SCAN+rVV10 doesn't show it to stay at 150 or 250 or 350 °C.", "cell": "1.54 nm², with 152 atoms in the slab and its layer, 2×2 k-points and a cutoff of 540 eV", "whole_molecule": {"held_by": "no bond or hydrogen bond, going by distances", "shortest_distances_Å": {"its Hf to an inhibitor's H": 3.21}, "height_of_its_Hf_above_the_undisturbed_layer's_highest_heavy_atom_Å": 3.3, "bader_charge_of_the_bound_molecule_e": 0.02, "binding_energy_eV": {"r²SCAN+rVV10": -0.66, "rev-vdW-DF2": -0.55, "optB88-vdW": -0.85, "spread": "0.30 eV (45%)"}, "vibrations": "estimated", "desorption": {"log10_rate_constant_per_second": {"r²SCAN+rVV10": [12.6, "at once", "at once"], "rev-vdW-DF2": ["at once", "at once", "at once"], "optB88-vdW": [10.4, 12.0, "at once"]}}}, "fastest_reaction_by_r²SCAN+rVV10_at_250_C": {"equation": "Hf(NMe₂)₄ → C₈H₂₃HfN₄* + H*, by C–H scission", "doubts": ["Some of these results are doubtful; see the notes after them."], "sort": "scission of one of its C–H bonds", "lengths_at_its_top_Å": {"C–H, parting": 1.59}, "reaction_energy_eV": {"r²SCAN+rVV10": -0.6, "rev-vdW-DF2": -0.22, "optB88-vdW": -0.43, "spread": "0.38 eV (63%)"}, "vibrations": "estimated", "log10_prefactor_per_second_at_250_C": 10.8, "notes_on_the_results": {"doubts": ["By r²SCAN+rVV10 at 250 °C its H could return within a second, so its rate holds only if that H is carried off.", "The search met a form of the layer that lies 0.16 eV below the one that it was given, and its energies count from that."]}}, "other_reactions": [{"equation": "Hf(NMe₂)₄ → Hf(NMe₂)₃* + NMe₂*", "doubts": ["Some of these results are doubtful; see the notes after them."], "r²SCAN+rVV10": {"reaction_energy_eV": 1.18}, "notes_on_the_results": {"doubts": ["At 250 °C its product mostly falls back.", "Its product has a HfC₆H₁₈N₃ with no bond to the face or the layer. Whether that would stay wasn't calculated.", "The search met a form of the layer that lies 0.16 eV below the one that it was given, and its energies count from that.", "The search moved inhibitors by up to 1.8 Å across the face, and the energies include that. No barrier to those moves was calculated, so the layer may block more than this shows."]}}], "notes_on_the_results": {"doubts": ["The search met a form of the layer that lies 0.16 eV below the one that it was given, and its energies count from that."]}}}, "comparison": {"about": "These are calculated steps on ideal slabs, and no forecast of whether or where a film grows, even where the methods agree. A rule that we built on such steps called 22 of 50 published cases of selective deposition rightly (44%), where always saying “no selectivity” gets 25. What follows comes from the same states as the rates above. The precursor's uptake is how often an empty site gains it for at least a second. Where the bound molecule stays that long, every collision is assumed to count, less any that a calculated saddle before that state turns back. Otherwise it's the collisions times the chance of its likeliest reaction that leaves its central atom there. It has a range where a product can fall back or carry that atom off, or where the whole molecule, if it ignored its neighbours, would fill most sites but leaves within a second, as the further step that uses that state up takes a second or no time. Where r²SCAN+rVV10 has a by-product leave within that second, its calculated exit is the further step, and gives no range. By our own criterion the inhibitor stays where a lone molecule takes the layer's form within 100 s at 100 Pa, and then can't return to the gas within a second. A form that loses an H to a metal, or an acidic one to a bare metallic nitride's N or a metal's adsorbed O (whose hop to the metal is assumed), stays instead unless it's over 0.2 eV uphill in free energy, with that H adsorbed or gone as H₂ at 0.1 Pa, and always where we lack the H's energy. The layer is then taken to be complete, unless heat removes one of its molecules, or takes one over the top of a scission on a metal (other than a β hydrogen's), within a second, which may only thin it, and the precursor then has no rate. Nor has it where a form that wouldn't last crosses such a top, or loses one of two fragments other than H, sooner than it returns to the gas. Otherwise, where no form stays the surface is taken to be clean, though a few molecules may still break there, and where only another form does, whose layer wasn't calculated, the precursor has no rate. A layer is full by our own cut-off on what a further molecule gains, and a missing molecule's site is as it was before the inhibitor came. Further bonds, cross-links and reactions of a molecule's leftover ligands are left out, and only a few sorts of loss were searched. A form that has given off a by-product is assumed not to return, though on a hydroxylated oxide it might, by taking a neighbouring OH's proton.", "the_inhibitor's_fate": {"Mo(110)": {"r²SCAN+rVV10": ["thins or decomposes", "thins or decomposes", "thins or decomposes"], "rev-vdW-DF2": ["thins or decomposes", "thins or decomposes", "thins or decomposes"], "optB88-vdW": ["thins or decomposes", "thins or decomposes", "thins or decomposes"]}, "HfO₂": {"r²SCAN+rVV10": ["is thinned by heat", "is thinned by heat", "is thinned by heat"], "rev-vdW-DF2": ["is thinned by heat", "is thinned by heat", "is thinned by heat"], "optB88-vdW": ["is thinned by heat", "is thinned by heat", "is thinned by heat"], "HSE06-D3(BJ)": ["is thinned by heat", "is thinned by heat", "is thinned by heat"], "ωB97M-V": ["is thinned by heat", "is thinned by heat", "is thinned by heat"]}}, "log10_of_the_precursor's_uptake_on_Mo(110)_over_that_on_HfO₂": {"without the inhibitor": {"r²SCAN+rVV10": [0.0, 0.0, 0.0], "rev-vdW-DF2": [0.0, 0.0, 0.2], "optB88-vdW": [0.0, 0.0, 0.0], "spread": [0.0, 0.0, 0.2]}}, "at_250_C": {"without the inhibitor": "By r²SCAN+rVV10, on Mo(110) the precursor binds by 3.7 eV and stays, and is assumed to be taken up at every collision, which is an upper limit, as any barrier on its way in is left out. On HfO₂ the precursor is taken up by reacting (O–H* + Hf(NMe₂)₄ → O–Hf(NMe₂)₃* + HNMe₂), at about 10^4 s⁻¹. Its calculated uptake is within tenfold on the two by all 3 methods. It's over 1 s⁻¹ on both by all 3 methods."}}, "run_times": {"about": "Measured hours of all the calculations that this pair draws on, most of which other records share. A card is a GPU.", "programs": ["dft", "dft", "PET-MAD-S 1.6.0", "simple-dftd3 1.7"], "r²SCAN+rVV10": {"core_hours": 1949.11}, "rev-vdW-DF2": {"core_hours": 297.13}, "optB88-vdW": {"core_hours": 274.97}, "HSE06-D3(BJ)": {"core_hours": 29.49, "card_hours": 0.28}, "ωB97M-V": {"core_hours": 102.78, "card_hours": 0.59}, "searches, and other runs": {"core_hours": 893.92, "card_hours": 0.45}}}